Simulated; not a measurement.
{"formula": "HfFe4Ga", "space_group": "F-43m", "property": "magnetocrystalline anisotropy and orbital moments", "method": {"name": "r²SCAN with spin–orbit coupling, by second variation with a local stand-in for r²SCAN's exchange–correlation kernel in the spins' response", "program": "dft", "known_error": "We haven't tested its orbital moments against measurements."}, "notes": ["Orbital moments are means over a site's atoms, within atomic spheres, in second variation, and positive where parallel to the atom's spin.", "The finest k-mesh has 512 points, with 57 empty bands and a smearing of 0.1 eV.", "The remaining notes are on the crystal's structure and ground state.", "r²SCAN puts the magnetic metals Cr, Fe and Co too low in energy beside many of their compounds, so one that has been made can seem unstable, most of all where that element is among its competing phases.", "r²SCAN can give a metal moments that are too large, or that the real one lacks, and can choose the wrong order."], "structure": {"cell": {"a": 6.869}, "sites": [["Hf", "4a", 0, 0, 0], ["Fe", "16e", 0.6253, 0.6253, 0.6253], ["Ga", "4c", 0.25, 0.25, 0.25]], "relaxed_in": "r²SCAN", "starting_structure": "a calculated one from the Alexandria database"}, "values": {"anisotropy_constant_MJ_per_m3": null, "spin_magnetisation_T": 1.16, "orbital_moments_μB": {"spins along a": {"Hf": -0.041, "Fe": 0.049}}}, "ground_state": {"method": "r²SCAN", "program": "dft", "energy_above_hull_meV_per_atom": 88, "magnetic_order": "ferrimagnetic"}, "notes_on_the_results": {"notes": ["Spin–orbit coupling is added to the collinear state by second variation. In r²SCAN the spin moments within atomic spheres are Hf −0.53, Fe 2.37, Ga −0.11 μB.", "The crystal and its order are cubic, so to second order in the coupling no direction is favoured. The fourth-order constant that is left isn't calculated. In a metal it is usually some hundredths of a MJ/m³, but can be much more where an atom has a large orbital moment."]}, "run_times": {"this_property": ["r²SCAN single point with force-theorem magnetic anisotropy (6 atoms, 8×8×8 k-mesh, spin-polarised): 52 s on 4 vCPUs (AMD EPYC)."]}}